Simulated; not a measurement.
{"formula": "ErAgS2", "space_group": "I4_1md", "property": "dielectric response", "method": {"name": "r²SCAN perturbation theory, at 0 K", "program": "our DFT code", "known_error": "In our tests against measurements, in r²SCAN, electronic permittivities over 5, in transition metals' compounds, were typically 16% too high (12 crystals), but no tested crystal had 4f in the core without being an oxide."}, "notes": ["In our tests on crystals that have gaps under 1.5 eV and no Pb or Bi, the electronic permittivity was up to 40% off.", "The indices and the reflectance, at normal incidence, hold well below the gap and above the vibrations, and the polarisability is by Clausius and Mossotti's relation. A single permittivity is a mean over directions, and the single index and the reflectance follow from the mean electronic permittivity. The principal indices are listed lowest first, and the birefringence is their spread.", "Tensors have x along a and y in the plane of a and b, and a Born tensor is that of the atom at its site's listed position, with a row for each direction of the field. An element's sites are numbered in the structure's order.", "The listed frequencies are harmonic, at Γ and transverse, with each degenerate set given once. Stability away from Γ wasn't calculated.", "The remaining notes are on the crystal's structure and ground state.", "A real form can lie above another if it is made at high pressure or temperature. DFT can also misrank two forms, as r²SCAN puts rutile above anatase, and hcp Co above bcc.", "Er is calculated as trivalent, with its 4f electrons held in the core, so their moment and levels are left out. Its PAW file is pslibrary's, regenerated with an added f projector that was set by agreement with VASP.", "r²SCAN puts Cu's and Ag's filled d levels too high, so such a compound's gap is typically 0.6 to 1.1 eV too narrow, and can close."], "caution": "Some of these results are doubtful; see the notes after them.", "values": {"static_permittivity": null, "electronic_permittivity": 6.88, "ionic_permittivity": null, "refractive_index": 2.62, "principal_refractive_indices": [2.537, 2.664, 2.664], "birefringence": 0.128, "reflectance_below_the_gap": 0.201, "electronic_polarisability_Å3_per_formula_unit": 13.6, "static_permittivity_tensor": null, "electronic_permittivity_tensor": [[7.1, 0, 0], [0, 7.1, 0], [0, 0, 6.43]], "born_charges_e": [{"site": "Ag", "mean": 1.25, "tensor": [[1.27, 0, 0], [0, 1.4, 0], [0, 0, 1.09]]}, {"site": "Er", "mean": 4.17, "tensor": [[4.23, 0, 0], [0, 4.28, 0], [0, 0, 4.0]]}, {"site": "S1", "mean": -2.66, "tensor": [[-3.55, 0, 0], [0, -1.86, 0], [0, 0, -2.57]]}, {"site": "S2", "mean": -2.76, "tensor": [[-1.97, 0, 0], [0, -3.79, 0], [0, 0, -2.52]]}], "infrared_active_frequencies_cm-1": [9, 36, 47, 65, 142, 178, 184, 237, 266, 295], "permittivity_that_each_adds": null, "other_optical_frequencies_cm-1": [45, 108, 243, 255], "highest_polar_longitudinal_frequency_cm-1": 325}, "structure": {"cell": {"a": 5.374, "c": 11.9}, "sites": [["Ag", "4a", 0, 0, 0], ["Er", "4a", 0, 0, 0.462], ["S", "4a", 0, 0, 0.2318], ["S", "4a", 0, 0, 0.6878]], "relaxed_in": "r²SCAN", "starting_structure": "a calculated one from the Materials Project"}, "ground_state": {"method": "r²SCAN", "program": "our DFT code", "energy_above_hull_meV_per_atom": 18, "magnetic_order_without_4f_moments": "none"}, "notes_on_the_results": {"notes": ["The static permittivity is too unsure to count as a result. A polar vibration, at 9 cm⁻¹, is too near zero to tell whether the crystal would distort, since for such a vibration a real frequency under 20 cm⁻¹ can't be told from an imaginary one. As calculated, the static permittivity would be 26.4 in the plane of a and b and 18.3 along c, with a mean of 23.7. The polar vibrations' mean frequency, weighted by what each adds and taken over inverse squares, is only roughly 17 cm⁻¹.", "The lowest optical vibration's kinetic energy is 87% Ag, and the highest one's 96% S.", "The remaining notes are on the crystal's structure and ground state.", "The crystal lies 18 meV per atom above another structure of this formula, one built by analogy in space group Pnma."]}, "run_times": {"this_property": ["Our DFT code, r²SCAN DFPT Γ-point phonons, permittivity and Born charges with their ground state (8 atoms, 75 k-points, 144-point k-mesh for the field's response in a reduced basis, 672-point k-mesh for the sum of the electric susceptibility): 2.3 min on 16 vCPUs (AMD EPYC).", "Our DFT code, r²SCAN DFPT Γ-point phonons with their ground state (8 atoms, 392 k-points): 4.2 min on 16 vCPUs (AMD EPYC).", "Together these used 1.7 vCPU-hours."]}}